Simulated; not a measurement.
{"formula": "Au4GaSn", "space_group": "Cmc2_1", "property": "Mössbauer parameters", "of": {"nucleus": "197Au"}, "method": {"name": "r²SCAN", "program": "dft", "known_error": "Those of linear gold(I) were 11 to 38% too small, and those of square-planar gold(III) up to 1.9 mm/s off, most of all where the measured one is near zero."}, "notes": ["Spin–orbit coupling is left out, which can move the gradients at and beside Au and Sn. In our tests it moved some heavy elements' by next to nothing, and Bi's in Bi₂Se₃ by over half."], "structure": {"cell": {"a": 3.54, "b": 20.244, "c": 6.516}, "sites": [["Au", "4a", 0, 0.0655, 0], ["Au", "4a", 0, 0.1837, 0.4146], ["Au", "4a", 0, 0.3231, 0.57], ["Au", "4a", 0, 0.387, 0.1761], ["Ga", "4a", 0, 0.2181, 0.8031], ["Sn", "4a", 0, 0.4647, 0.8276]], "relaxed_in": "r²SCAN", "starting_structure": "a calculated one, made by putting other elements into a structure from the Materials Project or the Crystallography Open Database and relaxing it with the learned potential PET-OMat"}, "values": {"sites": {"Au1": {"isomer_shift_mm_per_s": null, "quadrupole_splitting_mm_per_s": -0.33, "Vzz_1e21_V_per_m2": -3.02, "asymmetry": 0.4, "Vzz_axis": "at 39° to its shortest bond (to Sn)"}, "Au2": {"isomer_shift_mm_per_s": null, "quadrupole_splitting_mm_per_s": -1.16, "Vzz_1e21_V_per_m2": -10.5, "asymmetry": 0.52, "Vzz_axis": "at 33° to its shortest bond (to Ga)"}, "Au3": {"isomer_shift_mm_per_s": null, "quadrupole_splitting_mm_per_s": -1.18, "Vzz_1e21_V_per_m2": -11.1, "asymmetry": 0.13, "Vzz_axis": "towards a neighbouring Au"}, "Au4": {"isomer_shift_mm_per_s": null, "quadrupole_splitting_mm_per_s": -1.31, "Vzz_1e21_V_per_m2": -12.3, "asymmetry": 0.14, "Vzz_axis": "along c"}}}, "ground_state": {"method": "r²SCAN", "program": "dft", "energy_above_hull_meV_per_atom": 53, "magnetic_order": "none"}, "notes_on_the_results": {"notes": ["The parameters are for atoms at rest. Velocities are for the γ ray of 77.3 keV. The splitting has the sign of eQVzz, for the ground level's tabulated quadrupole moment Q of +547 mb (Stone, IAEA, INDC(NDS)-0833, 2021). A site's number counts its element's sites in the structure's order.", "At Au1 the isomer shift comes out as +2.35 mm/s.", "At Au2 the isomer shift comes out as +1.48 mm/s.", "At Au3 the isomer shift comes out as +2.05 mm/s.", "At Au4 the isomer shift comes out as +1.71 mm/s.", "By Löwdin's projections in the DFT code, Au2's d orbitals hold 9.68 electrons, and dxy + dx²−y² − (dxz + dyz)/2 − dz² is +0.03, with z along the axis of Vzz; Au3's d orbitals hold 9.65 electrons, and dxy + dx²−y² − (dxz + dyz)/2 − dz² is +0.02, with z along the axis of Vzz; Au4's d orbitals hold 9.70 electrons, and dxy + dx²−y² − (dxz + dyz)/2 − dz² is +0.03, with z along the axis of Vzz. These counts move charge from anions to cations, so they compare only between sites with like neighbours, and to about 0.03 electron. A positive imbalance makes Vzz more positive, but uneven p orbitals, which aren't counted, often outweigh it.", "The isomer shift is against a source in Pt, from the density at the nucleus by a straight line that is fitted to the measured shifts of 12 sites. It misses those by nearly a fifth of their range, so the shift isn't given as a value."]}, "run_times": {"this_property": ["r²SCAN single point with electric field gradients (12 atoms, 800 k-points): 3.2 min on 4 vCPUs (Intel Xeon).", "r²SCAN single point with electric field gradients on a coarser k-mesh as a check (12 atoms, 360 k-points): 60 s on 4 vCPUs (Intel Xeon).", "r²SCAN single point (12 atoms, 400 k-points): 41 s on 16 vCPUs (Intel Xeon).", "Together these used 28 vCPU-minutes."]}}